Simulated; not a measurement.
{"formula": "K2TiF5", "space_group": "Pnma", "property": "lattice thermal conductivity", "of": {"temperature_K": 300}, "method": {"name": "the phonons' Boltzmann equation with three-phonon, four-phonon and isotope scattering but none by spins, and wave-like tunnelling between branches, on forces from r²SCAN+U", "program": "The DFT code, phono3py 4.13 and FourPhonon 1.3, with our own scripts for the force constants", "known_error": "In our tests near 300 K, some in PBEsol, crystals that were too anharmonic for this method or had imaginary modes came out at 0.3 to 4 times the measured value."}, "notes": ["The crystal is taken as perfectly ordered, and any mixing of its elements on one kind of site, as in a solid solution, would usually lower the conductivity, and greatly if their masses differ widely.", "The forces are those of the ferromagnetic state that was calculated, at 0 K. Heat that the spins carry is left out, and so is their scattering of phonons. That scattering would lower the lattice's part, above all where the spins are disordered. In our test at 300 K, MnF₂, MnO and MnTe, and NiO and Fe₂O₃ with a U, came out at 0.7 to 1.4 times their measured conductivities, but Cr₂O₃ at 3.4 times.", "An element's sites are numbered in the order in which the structure lists them.", "Wavevectors q are in the reciprocal axes of the conventional cell.", "The remaining notes are on the crystal's structure and ground state.", "In our tests on five chlorides and bromides, the gap in r²SCAN with a U was up to 1.5 eV too narrow. We have tested no fluoride, whose gap may be several eV too narrow.", "r²SCAN+U can choose the wrong magnetic order, or give one to a crystal that really has none.", "A U can give moments to a compound with one d electron that really has none, as it does the metal SrVO₃, and VO₂, whose ions really pair."], "caution": "Some of these results are doubtful; see the notes after them.", "structure": {"cell": {"a": 5.969, "b": 7.561, "c": 10.755}, "sites": [["K", "4c", 0.0146, 0.25, 0.3598], ["K", "4c", 0.418, 0.25, 0.7963], ["Ti", "4a", 0, 0, 0], ["F", "4c", 0.1253, 0.25, 0.9893], ["F", "8d", 0.1239, 0.5285, 0.8283], ["F", "8d", 0.2175, 0.0668, 0.5692]], "relaxed_in": "r²SCAN+U (U = 1.4 eV on Ti)", "starting_structure": "a calculated one from the Materials Project"}, "values": {"conductivity_W_per_m_K": null}, "ground_state": {"method": "r²SCAN+U", "program": "dft", "energy_above_hull_meV_per_atom": 10, "magnetic_order": "ferromagnetic", "kind_of_order_is_decided_in_this_method": false}, "notes_on_the_results": {"notes": ["The conductivity isn't settled, since at 300 K the calculated widths of its phonons are on average 10.5% of their frequencies, and we trust this perturbation theory only up to 8%. The fitted force constants give no imaginary phonon.", "The solution itself came to 1.00 W/(m K), as a mean over directions. That and the figures below may be far off, and count as no values. In our tests, crystals that were too anharmonic mostly came out at 0.4 to 0.9 times their measured conductivities, but CuI at 4 times. The force constants were fitted to the forces in 46 randomly displaced supercells, with Born charges found by perturbation theory with PBEsol+U, on the crystal as relaxed in that, with a U of 4 eV on Ti.", "By direction, the solution came to 0.86 W/(m K) along a, 1.39 along b and 0.75 along c.", "The heat capacity is 2.41 MJ/(m³ K). In displacements as large as classical thermal motion's, the cubic forces are 25% of the harmonic ones. The strongest bonds set that figure, which says little of a loosely held atom. Over all the modes, most of which carry little heat, the phonons' widths are on average 10.5% of their frequencies. Four-phonon collisions make 20% of the scattering of those that carry the heat.", "Half of the heat is carried by phonons below 70 cm⁻¹, and nine tenths below 443, in a spectrum that reaches 631. Half is carried by free paths of over 1.4 nm, in modes that hold 2.1% of the heat capacity. Half is carried by phonons that are faster than 2.4 km/s, and half by those that live longer than 0.64 ps. These medians follow whichever modes still carry the heat, so more scattering can raise them.", "By frequency, in steps of 100 cm⁻¹ from zero, the shares of the heat are 56, 10, 6, 13, 8 and 6%. By branch, counted from the lowest at each wavevector, the first 6 carry 10, 21, 15, 2, 2 and 1%, and the other 90 together 50%.", "These are the 8 modes with the largest shares of the heat on this mesh of 175 wavevectors, each with its number of equivalent wavevectors, its frequency, speed and lifetime, and their joint share: branch 3 at q = (1/7, 0, 0), ×2, 36 cm⁻¹, 4.4 km/s, 6.4 ps, 4.6%; branch 2 at q = (1/7, 1/5, 1/5), ×8, 39 cm⁻¹, 2.7 km/s, 3.9 ps, 3.2%; branch 3 at q = (1/7, 0, 1/5), ×4, 45 cm⁻¹, 4.1 km/s, 3.1 ps, 3.2%; branch 2 at q = (1/7, 1/5, 0), ×4, 35 cm⁻¹, 2.8 km/s, 5.3 ps, 2.8%; branch 3 at q = (0, 0, 1/5), ×2, 28 cm⁻¹, 4.4 km/s, 5.3 ps, 2.6%; branch 2 at q = (0, 0, 1/5), ×2, 15 cm⁻¹, 2.4 km/s, 16 ps, 2.4%; branch 2 at q = (1/7, 0, 0), ×2, 20 cm⁻¹, 2.5 km/s, 9.2 ps, 2.0%; branch 2 at q = (1/7, 0, 1/5), ×4, 25 cm⁻¹, 2.4 km/s, 5.6 ps, 1.9%. The modes nearest Γ also stand for the longer waves that the mesh misses, so their shares, and those of the lowest frequencies, depend on the mesh. The four-phonon rates are sampled at random, so the lifetime and share of a mode that is scattered mostly that way can be far off.", "It would be 16% higher without four-phonon scattering, 1% higher with one isotope of each element, and the same by relaxation times, which treat every collision as resisting the flow. Tunnelling between modes gives 50% of it, or 0.50 W/(m K), which is left out of the shares of the heat above. Our own correction for the longest sound waves, which phono3py's mesh samples poorly, gives 6% of the conductivity. In grains of 100 nm, whose walls scatter every phonon, it is 0.97 W/(m K), or 97% as much. That includes 0.50 W/(m K) of tunnelling, which was calculated again with the walls' scattering added to the modes' widths. Of the heat in those grains, tunnelling aside, half is carried below 83 cm⁻¹ and nine tenths below 454, and the lowest three branches carry 42%. With tunnelling, the conductivity within such a grain is 0.81 W/(m K) along a, 1.37 along b and 0.72 along c. Tunnelling isn't calculated again for the mean values without four-phonon scattering and with one isotope of each element, but is held at 0.50 W/(m K).", "By the fitted force constants, the lowest optical mode at Γ is 50 cm⁻¹, moving the atoms mostly along b, with 55% of its kinetic energy on F (37% on F3), 26% on K (16% on K2 and 10% on K1) and 19% on Ti; and the lowest mode of the waves that double the cell, at q = (0, 0, 1/2), is 31 cm⁻¹, moving the atoms mostly along b, with 48% of its kinetic energy on F (24% on F3 and 16% on F2), 32% on K (17% on K2 and 16% on K1) and 20% on Ti. Under 40 cm⁻¹ the fit can be off by tens of cm⁻¹, and can hide a weak instability. A mode can be low because its atoms are heavy, so these shares needn't show which atom is held most loosely.", "At 300 K its phonons are strongly damped. Heat then also shifts their frequencies, which is left out, and can change the value by a third or more.", "A separate calculation of its harmonic spectrum, by frozen waves, found no imaginary mode at its own wavevectors.", "The remaining notes are on the crystal's structure and ground state.", "The magnetic order is undecided, since the lowest states are too close to rank with confidence."]}, "run_times": {"this_property": ["Drawing of randomly displaced supercells: 2 s on 4 vCPUs (Intel Xeon).", "r²SCAN+U single point, 50 runs (spin-polarised): from 68 s (96 atoms, 6 k-points) to 10 min (160 atoms, 9 k-points) on 16 vCPUs (AMD EPYC), summing to 3.0 h.", "PBEsol+U single point, 2 runs (32 atoms, 24 k-points, spin-polarised): 29 to 31 s each on 4 vCPUs (AMD EPYC).", "PBEsol+U single point (32 atoms, 80 k-points, spin-polarised): 25 s on 16 vCPUs (AMD EPYC).", "PBEsol+U search for the lowest filling of the orbitals (32 atoms, 8 k-points, spin-polarised, light settings): 6.9 min on 4 vCPUs (AMD EPYC).", "PBEsol+U relaxation (32 atoms, 24 k-points, spin-polarised, 6 steps): 24 s on 16 vCPUs (AMD EPYC).", "PBEsol+U single point with band energies, 2 runs (32 atoms, 80 k-points, spin-polarised): 21 s (bands at 4 k-points) and 47 s (bands at 57 k-points) on 16 vCPUs (AMD EPYC).", "PBEsol+U DFPT permittivity and Born charges with their ground state (32 atoms, 24 k-points, further k-points of its own for the field's response, spin-polarised): 3.1 min on 16 vCPUs (AMD EPYC).", "phono3py and FourPhonon, phonon Boltzmann transport with three-phonon scattering and randomly sampled four-phonon processes, after a fit of force constants to given forces (32 atoms, 175 three-phonon q-points): 12 min on 16 vCPUs (AMD EPYC).", "Together these used 52 vCPU-hours."]}}